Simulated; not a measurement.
{"property": "binding energies and charge levels of a defect pair", "host": "monoclinic ZrO₂", "formula": "ZrO2", "space_group": "P2_1/c", "defect": "Ga on a site of Zr next to Si on a site of Zr", "symbol": "Ga_Zr–Si_Zr", "method": "The defects' values and the gaps are calculated by DFT, and not measured. The main ones are the hybrid HSE06's, with PBE0's and r²SCAN's beside them where those were obtained. The program is the DFT code, a plane-wave PAW code, at 420 eV, with one mean-value k-point in each supercell. In every functional the cell is held at r²SCAN's lattice, and the host's sites and the distances between them are r²SCAN's. At each charge r²SCAN relaxed many starts in the small cell (sites, bonds made or broken, spins and random moves), and the best of those in the main cell. HSE06 then relaxed the best few at the charges that might be stable, with further starts where a carrier might settle on one atom. PBE0, whose gap is wider, relaxed HSE06's lowest states again. Charged cells have Kumagai and Oba's correction (Phys. Rev. B 89, 195205), by our own code, with the static permittivity. Band edges are the perfect crystal's in the same functional, a hybrid's from a coarse mesh plus r²SCAN's change to a fine one, and they aren't shifted to the measured gap. As a check of the size, r²SCAN's lowest structures were relaxed again in the large cell. There is no spin–orbit coupling, dispersion term or vibrational energy. Each run's spin is collinear and fixed. Open shells with no net spin were tried only on dangling bonds in a covalent crystal, or where some moments had turned over by themselves. Holes on separate anions were mostly tried only with parallel spins, so their net spin is undecided.", "known_error": "Against 60 measured levels of pairs, most of them in Si and none a deep one in an oxide, this method's HSE06 missed by 0.09 eV on average and by at most 0.42, so close levels or spins may be in the wrong order, and 14 of the 60 came out metastable or at or beyond a band's edge. Against 18 measured binding energies HSE06 missed by 0.21 eV on average and by at most 0.74, nearly always binding too strongly. Other functionals' values weren't checked against measurements. Levels in wide-gap oxides and nitrides are probably less sure, since they move with the share of exact exchange. The large cell moved about 95% of r²SCAN's levels and bindings by 0.09 eV or less, though it tends to move a layered host's further. Searching 61 defects again, with three times the random moves, found a lower state in HSE06 for 5 of them, by 0.2 to 0.5 eV, and at 7 of 183 stable charges.", "definitions": "The two parts are nearest neighbours of their kinds of site, and an interstitial lies beside its partner or on an atom beside it. A binding energy is the separate parts' energy less the pair's, so it's positive where they attract. At a fixed charge the parts share it in the cheapest way that their counted states allow, which may leave a hole (h⁺) or an electron (e⁻) to the crystal. At a given Fermi level each has its own stable charge, and electrons come and go at that level. A neutral defect is the lowest of its neutral state and its charged ones with their carriers given to the crystal, at the band's edge or self-trapped. Each charge has the lowest sites, shape and spin that were found for it, so a level may join states on unlike sites. Levels are thermodynamic. Stable charges, structures and unlabelled values are HSE06's. A level at or just beyond an edge is of a localised state, and may lie inside the real gap, above all where HSE06's is too narrow. Another functional's values are for the same charges, from its own valence band, and may lie outside its own gap. They're left out where no such state was obtained in it, or its lowest isn't counted. A state isn't counted if a carrier has over 30% of its weight spread on the far half of the atoms, so shallow, hydrogen-like levels are missing, and such a donor or acceptor shows as charged across the gap. Nor is one in which the host breaks down at an extreme charge, by joining its anions with more holes than the parts bring or by further atoms leaving their sites, though most that have a milder charge's shape do count, as do most pairs with v_O at +2. Such states weren't searched in full. A state's energy is its cell's less the perfect cell's, with its electrons exchanged at the valence band's top and no reservoir for its atoms. Its nearest atoms are in Å from its middle. An atom's moment is the spin in its share of the cell, which can be a neighbour's dangling bond's. A small v is a vacancy.", "notes_with_values_in_HSE06_unless_they_name_another_method": ["Some of these results are doubtful; see the notes after them."], "band_gap_eV": {"HSE06": 5.21, "PBE0": 5.97, "r2SCAN": 4.16}, "binding_energies": {"at_fixed_charge": [{"reaction": "Ga_Zr(+1) + Si_Zr(+1) → Ga_Zr–Si_Zr(+2)", "doubt": "Undecided, since in HSE06 it would move by +0.8 eV with the rearranged states that aren't counted.", "binding_eV": {"HSE06": 0.65, "PBE0": 0.63}}, {"reaction": "Ga_Zr(0) + Si_Zr(+1) → Ga_Zr–Si_Zr(+1)", "doubt": "Undecided, since in HSE06 it would move by +0.6 eV with the rearranged states that aren't counted.", "binding_eV": {"HSE06": 0.83, "PBE0": 0.81, "r2SCAN": 0.84, "r2SCAN_in_the_large_cell": 0.83}}, {"reaction": "Ga_Zr(0) + Si_Zr(0) → Ga_Zr–Si_Zr(0)", "binding_eV": {"HSE06": 0.96, "PBE0": 0.95, "r2SCAN": 0.99, "r2SCAN_in_the_large_cell": 0.97}}, {"reaction": "Ga_Zr(-1) + Si_Zr(0) → Ga_Zr–Si_Zr(-1)", "binding_eV": {"HSE06": 0.71, "PBE0": 0.72, "r2SCAN": 0.72, "r2SCAN_in_the_large_cell": 0.71}}, {"reaction": "Ga_Zr(-1) + Si_Zr(-2) → Ga_Zr–Si_Zr(-3)", "binding_eV": {"HSE06": 0.04, "PBE0": 0.06, "r2SCAN": 0.02, "r2SCAN_in_the_large_cell": -0.04}}], "by_fermi_level_in_HSE06": [{"fermi_level": "the host's own trapped hole's", "reaction": "Ga_Zr(+2) + Si_Zr(+1) + e⁻ → Ga_Zr–Si_Zr(+2)", "doubt": "Undecided, since in HSE06 it would move by +0.3 eV with the rearranged states that aren't counted.", "binding_eV": {"HSE06": 0.56}}, {"fermi_level": "mid-gap", "reaction": "Ga_Zr(-1) + Si_Zr(0) → Ga_Zr–Si_Zr(-1)", "binding_eV": {"HSE06": 0.71}}, {"fermi_level": "the conduction band's bottom", "reaction": "Ga_Zr(-1) + Si_Zr(-2) → Ga_Zr–Si_Zr(-3)", "binding_eV": {"HSE06": 0.04}}], "between_neutral_defects_in_HSE06": {"binding_eV": {"HSE06": 0.96}, "with_their_carriers_in_the_crystal": []}}, "stable_charges_in_HSE06": [2, 1, 0, -1, -3], "charge_transition_levels": [{"transition": "(+2/+1)", "above_valence_band_eV": {"HSE06": 0.3, "PBE0": 0.68}, "below_conduction_band_in_HSE06_eV": 4.91}, {"transition": "(+1/0)", "above_valence_band_eV": {"HSE06": 0.63, "PBE0": 1.01, "r2SCAN": 0.0, "r2SCAN_in_the_large_cell": 0.0}, "below_conduction_band_in_HSE06_eV": 4.58}, {"transition": "(0/-1)", "above_valence_band_eV": {"HSE06": 1.03, "PBE0": 1.41, "r2SCAN": 0.42, "r2SCAN_in_the_large_cell": 0.4}, "below_conduction_band_in_HSE06_eV": 4.18}, {"transition": "(-1/-3)", "above_valence_band_eV": {"HSE06": 5.12, "PBE0": 5.5, "r2SCAN": 4.42, "r2SCAN_in_the_large_cell": 4.47}, "below_conduction_band_in_HSE06_eV": 0.09}], "levels_of_metastable_charges_between": [{"transition": "(-2/-3)", "above_valence_band_eV": {"HSE06": 4.96, "r2SCAN": 4.35}, "below_conduction_band_in_HSE06_eV": 0.25}], "parts_alone": {"Ga_Zr": {"stable_charges_in_HSE06": [2, 1, 0, -1], "charge_transition_levels": [{"transition": "(+2/+1)", "above_valence_band_eV": {"HSE06": 0.26, "PBE0": 0.63}, "below_conduction_band_in_HSE06_eV": 4.95}, {"transition": "(+1/0)", "above_valence_band_eV": {"HSE06": 0.48, "PBE0": 0.86}, "below_conduction_band_in_HSE06_eV": 4.73}, {"transition": "(0/-1)", "above_valence_band_eV": {"HSE06": 0.78, "PBE0": 1.17, "r2SCAN": 0.15, "r2SCAN_in_the_large_cell": 0.14}, "below_conduction_band_in_HSE06_eV": 4.42}]}, "Si_Zr": {"stable_charges_in_HSE06": [1, 0, -1, -2], "charge_transition_levels": [{"transition": "(+1/0)", "above_valence_band_eV": {"HSE06": 0.76, "PBE0": 1.15, "r2SCAN": 0.15, "r2SCAN_in_the_large_cell": 0.14}, "below_conduction_band_in_HSE06_eV": 4.45}, {"transition": "(0/-1)", "above_valence_band_eV": {"HSE06": 4.74, "PBE0": 5.12, "r2SCAN": 3.94, "r2SCAN_in_the_large_cell": 3.98}, "below_conduction_band_in_HSE06_eV": 0.47}, {"transition": "(-1/-2)", "above_valence_band_eV": {"HSE06": 4.83, "PBE0": 5.23, "r2SCAN": 4.2, "r2SCAN_in_the_large_cell": 4.2}, "below_conduction_band_in_HSE06_eV": 0.38}]}}, "states": [{"method": "HSE06", "charge": 2, "stable_for_fermi_levels_eV": [0.0, 0.3], "net_spin_μB": 3, "structure": "One Ga lies on a 7-fold site of Zr, with 6 O at 1.95 to 2.05 Å. One Si lies 0.82 Å from a 7-fold site of Zr, with 4 O at 1.63 to 1.66 Å. Those two atoms are 3.22 Å apart. Its largest moments, in μB, are 0.84 on O, 0.65 on O, 0.56 on O, 0.40 on O and 0.33 on O.", "energy_eV": {"HSE06": 3963.255}, "of_which_Kumagai_Oba_correction_eV": -0.204, "nearest_atoms": ["Ga 0.50 0.87 -1.25", "Si -0.50 -0.87 1.25", "O -1.18 0.14 2.33", "O -1.44 -2.23 1.25", "O -0.75 -0.40 -0.30", "O 1.13 -0.66 1.38", "O 1.93 -0.33 -1.81", "O -1.15 1.98 -1.39", "O 1.20 1.94 0.28", "O -0.33 0.11 -2.93", "O 1.53 2.33 -2.28", "O 1.22 -0.22 3.46", "Zr -2.44 -1.81 -0.67", "O 0.91 -2.98 3.17", "O 2.92 -3.36 3.93"], "next_state_found": {"method": "HSE06", "higher_by_eV": {"HSE06": 0.08}, "net_spin_μB": 1, "structure": "One Ga lies 0.40 Å from a 7-fold site of Zr, with 5 O at 1.87 to 2.37 Å. One Si lies 0.46 Å from a 7-fold site of Zr, with 6 O at 1.76 to 1.85 Å. Those two atoms are 4.24 Å apart. Its largest moments, in μB, are 1.00 on O, -0.83 on O, 0.64 on O and 0.28 on O. With opposed moments it may be a broken-symmetry stand-in, in which case the true spin state and the gaps to other spins may differ."}}, {"method": "HSE06", "charge": 1, "stable_for_fermi_levels_eV": [0.3, 0.63], "net_spin_μB": 2, "structure": "One Ga lies 0.30 Å from a 7-fold site of Zr, with 6 O at 1.92 to 2.09 Å. One Si lies 0.79 Å from a 7-fold site of Zr, with 4 O at 1.63 to 1.66 Å. Those two atoms are 3.24 Å apart. Its largest moments, in μB, are 0.64 on O, 0.54 on O, 0.41 on O and 0.34 on O.", "energy_eV": {"HSE06": 3963.555}, "of_which_Kumagai_Oba_correction_eV": -0.174, "nearest_atoms": ["Ga 0.43 0.93 -1.26", "Si -0.43 -0.93 1.26", "O -1.11 0.11 2.32", "O -0.67 -0.50 -0.30", "O -1.38 -2.27 1.28", "O 1.20 -0.69 1.39", "O -1.18 1.95 -1.42", "O -0.28 0.10 -2.94", "O 1.24 1.95 0.29", "O 1.96 -0.32 -1.81", "O 1.59 2.33 -2.29", "O 1.29 -0.24 3.46", "Zr -2.38 -1.83 -0.68", "O 1.33 -3.15 0.26", "O 0.98 -3.01 3.16", "O 3.00 -3.37 3.90"], "next_state_found": {"method": "HSE06", "higher_by_eV": {"HSE06": 0.21}, "net_spin_μB": 2, "structure": "One Ga lies on a 7-fold site of Zr, with 6 O at 1.95 to 2.06 Å. One Si lies 0.78 Å from a 7-fold site of Zr, with 4 O at 1.63 to 1.66 Å. Those two atoms are 3.23 Å apart. Its largest moments, in μB, are 0.84 on O, 0.59 on O and 0.36 on O."}}, {"method": "HSE06", "charge": 0, "stable_for_fermi_levels_eV": [0.63, 1.03], "net_spin_μB": 1, "structure": "One Ga lies on a 7-fold site of Zr, with 6 O at 1.92 to 2.10 Å. One Si lies 0.75 Å from a 7-fold site of Zr, with 4 O at 1.63 to 1.66 Å. Those two atoms are 3.25 Å apart. Its largest moments, in μB, are 0.57 on O and 0.38 on O.", "energy_eV": {"HSE06": 3964.182}, "of_which_Kumagai_Oba_correction_eV": 0, "nearest_atoms": ["Ga 0.42 0.94 -1.26", "Si -0.42 -0.94 1.26", "O -1.11 0.10 2.31", "O -0.67 -0.49 -0.30", "O -1.42 -2.26 1.26", "O 1.21 -0.66 1.36", "O -1.19 1.96 -1.42", "O -0.29 0.11 -2.95", "O 1.23 1.98 0.27", "O 1.95 -0.30 -1.81", "O 1.58 2.35 -2.30", "O 1.31 -0.24 3.45", "Zr -2.39 -1.81 -0.69", "O 1.31 -3.11 0.27"], "next_state_found": {"method": "HSE06", "higher_by_eV": {"HSE06": 0.18}, "net_spin_μB": 1, "structure": "One Ga lies 0.32 Å from a 7-fold site of Zr, with 6 O at 1.92 to 2.09 Å. One Si lies 0.79 Å from a 7-fold site of Zr, with 4 O at 1.65 to 1.67 Å. Those two atoms are 3.14 Å apart. Its largest moments, in μB, are 0.62 on O and 0.36 on O."}}, {"method": "HSE06", "charge": -1, "stable_for_fermi_levels_eV": [1.03, 5.12], "net_spin_μB": 0, "structure": "One Ga lies 0.30 Å from a 7-fold site of Zr, with 6 O at 1.92 to 2.10 Å. One Si lies 0.75 Å from a 7-fold site of Zr, with 4 O at 1.65 to 1.67 Å. Those two atoms are 3.16 Å apart.", "energy_eV": {"HSE06": 3965.21}, "of_which_Kumagai_Oba_correction_eV": 0.315, "nearest_atoms": ["Ga 0.37 0.94 -1.21", "Si -0.37 -0.94 1.21", "O -1.05 0.10 2.30", "O -0.78 -0.47 -0.32", "O 1.26 -0.68 1.10", "O -1.40 -2.26 1.26", "O -1.24 1.98 -1.38", "O 1.15 1.99 0.33", "O -0.33 0.12 -2.92", "O 1.90 -0.29 -1.80", "O 1.54 2.35 -2.24", "Zr -2.42 -1.82 -0.63", "O 1.26 -3.17 0.34", "O 1.28 -0.18 3.60"], "next_state_found": {"method": "HSE06", "higher_by_eV": {"HSE06": 0.15}, "net_spin_μB": 0, "structure": "One Si lies 0.81 Å from a 7-fold site of Zr, with 4 O at 1.62 to 1.71 Å. One Ga lies 0.30 Å from a 7-fold site of Zr, with 5 O at 1.90 to 2.15 Å. Those two atoms are 2.97 Å apart."}}, {"method": "HSE06", "charge": -2, "stable_for_fermi_levels_eV": null, "net_spin_μB": 1, "structure": "One Si lies 0.70 Å from a 7-fold site of Zr, with 3 O at 1.64 to 1.68 Å. One Ga lies on a 7-fold site of Zr, with 7 O at 1.91 to 2.48 Å. Those two atoms are 2.80 Å apart. Its largest moments, in μB, are 0.60 on Si.", "energy_eV": {"HSE06": 3970.49}, "of_which_Kumagai_Oba_correction_eV": 0.734}, {"method": "HSE06", "charge": -3, "stable_for_fermi_levels_eV": [5.12, 5.21], "net_spin_μB": 0, "structure": "One Si lies 0.57 Å from a 7-fold site of Zr, with 4 O at 1.62 to 1.70 Å. One Ga lies 0.36 Å from a 7-fold site of Zr, with 6 O at 2.08 to 2.70 Å. Those two atoms are 2.96 Å apart.", "energy_eV": {"HSE06": 3975.451}, "of_which_Kumagai_Oba_correction_eV": 1.326, "nearest_atoms": ["Si 0.81 0.13 1.23", "Ga -0.81 -0.13 -1.23", "O -0.40 -0.90 0.90", "O 1.18 0.79 -0.22", "O 0.12 1.47 1.94", "O 1.85 -0.83 2.18", "O 0.09 -1.88 -1.91", "O -2.01 1.50 -2.75", "O -2.39 -1.37 -2.95", "O -2.42 1.51 0.18", "O -2.88 -1.44 -0.01", "O 2.62 1.51 2.86", "O 2.66 -1.51 -0.30", "O 3.46 1.62 -0.14"], "next_state_found": {"method": "HSE06", "higher_by_eV": {"HSE06": 0.02}, "net_spin_μB": 0, "structure": "One Ga lies on a 7-fold site of Zr, with 6 O at 1.91 to 2.37 Å. One Si lies 0.50 Å from a 7-fold site of Zr, with 3 O at 1.77 to 1.81 Å. Those two atoms are 4.16 Å apart."}}, {"method": "HSE06", "charge": -4, "stable_for_fermi_levels_eV": null, "net_spin_μB": 1, "structure": "One Si lies 0.61 Å from a 7-fold site of Zr, with 4 O at 1.60 to 1.70 Å. One Ga lies 0.30 Å from a 7-fold site of Zr, with 7 O at 2.11 to 2.67 Å. Those two atoms are 3.60 Å apart. Its largest moments, in μB, are 0.29 on Zr and 0.21 on Zr.", "energy_eV": {"HSE06": 3980.773}, "of_which_Kumagai_Oba_correction_eV": 1.97}, {"method": "HSE06", "charge": -5, "stable_for_fermi_levels_eV": null, "net_spin_μB": 0, "structure": "One Si lies 0.63 Å from a 7-fold site of Zr, with 4 O at 1.60 to 1.68 Å. One Ga lies on a 7-fold site of Zr, with 7 O at 2.12 to 2.67 Å. Those two atoms are 3.54 Å apart.", "energy_eV": {"HSE06": 3986.212}, "of_which_Kumagai_Oba_correction_eV": 2.731}], "search": {"charges_tried": [-7, -6, -5, -4, -3, -2, -1, 0, 1, 2], "r2SCAN_relaxations_in_the_small_cell": 666, "r2SCAN_relaxations_in_the_main_cell": 87, "HSE06_relaxations": 55}, "host_crystal": {"lattice": "relaxed in r²SCAN", "primitive_cell_Å": ["5.1540 0.0000 -0.0098", "0.0000 5.2256 0.0000", "-0.8618 0.0000 5.2606"], "atoms_Å": ["Zr 0.9036 0.2201 1.5249", "Zr 3.3885 5.0055 3.7259", "Zr 3.8195 2.8328 1.0956", "Zr 0.4727 2.3927 4.1552", "O -0.1904 3.8812 2.7459", "O 4.4826 1.3444 2.5049", "O 4.0516 1.2684 5.1352", "O 0.2405 3.9572 0.1156", "O 1.6574 0.8734 3.4432", "O 2.6348 4.3522 1.8076", "O 2.2039 3.4861 4.4379", "O 2.0883 1.7394 0.8129"], "static_permittivity_in_r2SCAN_xx_yy_zz": [22.5, 21.0, 16.8], "supercells": {"small": {"atoms": 72, "nearest_image_Å": 9.6}, "main": {"atoms": 144, "nearest_image_Å": 12.5, "matrix": [[-1, -2, -1], [1, -2, 1], [-2, 1, 1]], "k_point": [0.23, -0.23, 0.208]}, "large": {"atoms": 288, "nearest_image_Å": 16}}}, "notes_on_the_results": {"notes_with_values_in_HSE06_unless_they_name_another_method": ["Ga_Zr–Si_Zr(+2) has another spin within 0.1 eV, so its spin is undecided.", "Ga_Zr–Si_Zr(-3) has more electrons than such parts usually hold, near the conduction band, so some may be the host's own.", "Ga_Zr–Si_Zr(-3) has a state in which atoms of the host have left their sites, which isn't counted, whether the host or a guest holds the further electrons. It would lie under the more positive charges for a Fermi level above 5.03 eV. The state that is given lies 0.19 eV above it.", "Ga_Zr–Si_Zr(+1) has a state in which atoms of the host have joined or left their sites to take the further holes, which isn't counted. It would lie under the less positive charges for a Fermi level below 1.44 eV. The state that is given lies 1.23 eV above it.", "Ga_Zr–Si_Zr(+2) has a state in which atoms of the host have joined or left their sites to take the further holes, which isn't counted. It would lie under the less positive charges for a Fermi level below 1.24 eV. The state that is given lies 1.77 eV above it.", "Ga_Zr(+1) has a state in which atoms of the host have joined or left their sites to take the further holes, which isn't counted. It would lie under the less positive charges for a Fermi level below 1.09 eV. The state that is given lies 0.91 eV above it.", "Ga_Zr(+2) has a state in which atoms of the host have joined or left their sites to take the further holes, which isn't counted. It would lie under the less positive charges for a Fermi level below 0.99 eV. The state that is given lies 1.46 eV above it.", "Si_Zr(-2) has more electrons than such parts usually hold, near the conduction band, so some may be the host's own.", "In HSE06 the host traps a hole by itself, 0.17 eV from the band's edge, so a further one that a defect holds no more than 0.05 eV deeper isn't counted."]}, "run_times": ["search of many r²SCAN relaxations, four at a time, in the small cell, 12 runs (72 atoms): 821 to 2,177 s each on 16 vCPUs (AMD EPYC).", "r²SCAN relaxation, in the main cell, 89 runs: 39 to 278 s each on 8 vCPUs (AMD EPYC, Intel Xeon).", "HSE06 band edges, in the primitive cell (12 atoms): 15 s on 32 vCPUs (AMD EPYC).", "r²SCAN band edges, in the primitive cell, 2 runs (12 atoms): 4 to 33 s each on 32 vCPUs (AMD EPYC).", "HSE06 relaxation, in the main cell, 56 runs: 6 to 27 s each on one H100.", "r²SCAN relaxation, in the large cell, 7 runs: 4 to 11 s each on one H100.", "PBE0 relaxation, in the main cell, 7 runs: 6 to 18 s each on one H100.", "PBE0 band edges, in the primitive cell (12 atoms): 13 s on 32 vCPUs (AMD EPYC)."]}